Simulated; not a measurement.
{"material": "amorphous SiO₂/largely crystalline HfO₂ with an oxide layer of 75% Ti and 25% Mo", "family": "dipole layers between amorphous silica and largely crystalline hafnia", "design": {"dopant": "Ti", "codopant": "Mo", "share": 25}, "added_cations_1e14_per_cm2": {"Mo": 1.81, "Ti": 5.44}, "method": "Learned potentials made this structure. NEP89 quenched the two films, and PET-MAD relaxed them, and then, with every mass set to 25 u, melted the middle of the stack at 5000 K, held it at 3200 K for 4.5 ps, cooled it to 1400 K in 9 ps and then to 100 K, and relaxed it. r²SCAN at 500 eV (PAW, Γ point, dipole correction) then relaxed it for up to 12 steps, towards 0.12 eV/Å. Atoms tagged 0 stayed where the potentials put them, and those tagged 2 moved as one body. The undoped stacks' and crystalline oxides' values were calculated beforehand in the DFT code, with the same PAW files. A threshold shift is the vacuum step of a blank, which is the same stack with a layer of HfO₂, less this stack's.", "check_against_measurements": "This method missed its check: for six elements, differences between mean shifts were 0.32 V off, where 0.25 was allowed and predicting no change gives 0.44. That supports a large change's direction, and not its size. The other quantities are unchecked. No measured shift was compared for Mo. Measured with Ti alone, in other stacks: about +0.25 V for 1 nm of its oxide (Maeng et al., Applied Physics Letters 96, 082905, 2010).", "limits": "There is no silicon channel, gate metal or fixed charge, and the layer was put at the interface by hand. The potentials have no explicit long-range electrostatics. PET-MAD's energies favour large dipoles more than r²SCAN's do, so it probably exaggerates differences between layers. The slab's free faces can set its gap. The melt's height is fixed by an assumed volume for each oxide, which the added thickness mostly repeats.", "note": "This is one small glass. Its step scatters from glass to glass by 0.6 to 1.2 V, depending on the layer, so only the mean of many is a prediction. A state's shares are as the DFT code divides it among the atoms, and another division would give other shares.", "zero_of_the_shifts": "The blank only adds HfO₂ to HfO₂, which should shift nothing, yet its vacuum step lies 0.26 ± 0.05 V from that of the stack with no layer, for an unknown cause. So the zero of these shifts is unsure by about that much, and those from the blank were mostly more negative than the measured ones. This layer's mean shift is negative from the blank and positive from the stack with no layer, so the calculation doesn't show which way it moves a threshold.", "threshold_shift_of_all_cells_V": {"mean": -0.128, "standard_error": 0.061, "cells": 125, "mean_from_the_stack_with_no_layer": 0.131}, "r2SCAN": {"vacuum_step_hafnia_less_silica_eV": -0.363, "slab_gap_eV": 1.915, "highest_filled_state_shares": {"Si": 0.0, "O": 0.94, "Hf": 0.05, "Ti": 0.0, "Mo": 0.0}, "lowest_empty_state_shares": {"Si": 0.0, "O": 0.37, "Hf": 0.03, "Ti": 0.01, "Mo": 0.59}, "threshold_shift_V": -0.033, "largest_force_left_eV_per_angstrom": 0.216, "dopants": {"Mo": {"effective_coordination_number": 4.53, "oxygen_bond_angstrom": 1.823, "share_of_its_oxygens_on_Si": 0.11, "share_of_its_oxygens_on_Hf": 0.89}, "Ti": {"effective_coordination_number": 4.3, "oxygen_bond_angstrom": 1.865, "share_of_its_oxygens_on_Si": 0.33, "share_of_its_oxygens_on_Hf": 0.48}}, "Si_O_Si_bridges": 41, "oxygens_on_one_Si": 14, "O_O_bonds": 0}, "structure_from_the_learned_potentials": {"cell_angstrom": [10.5, 10.5, 30.0], "elements": "Si O O Si Si Si Si O O Si Si O Si O O O O O O Si O O Si O O O O Si O Si O Si O O O O O O Si O O O Si O Si O Si Si O Si O Si Si O O Si O O O O O O O Si O Si O O O O O O O O O O Hf O O O O O O Hf Hf O Hf Hf Hf Hf O Hf O O Hf Hf Hf O O O O O O Hf Hf O O O O O O O Hf O O Hf O O O O O Hf O Hf O O O O O O O Hf O Hf O Hf Hf O O O Hf O Hf Hf Ti O Ti O Mo Ti O O Ti O O Ti O O O O O O O O Ti O Mo O O O", "tags": "11100111110010101000110110011010100010101011100001110010100110110111010111121121121111111211121121112122112111212211122121112212122112112111221111111111111111111111111111", "positions_angstrom": [[8.922, 3.112, 14.688], [4.244, 4.865, 10.234], [2.937, 10.202, 11.54], [3.596, 3.694, 6.429], [5.059, 10.08, 8.249], [4.505, 5.005, 15.219], [1.906, 5.798, 12.684], [8.995, 1.488, 11.355], [10.49, 2.909, 14.917], [8.714, 9.01, 12.51], [6.963, 6.134, 8.016], [6.933, 4.547, 8.307], [10.228, 0.499, 11.041], [4.485, 0.013, 5.038], [8.052, 5.916, 12.152], [4.47, 0.942, 7.553], [3.042, 9.642, 15.596], [0.477, 1.61, 7.696], [4.698, 9.013, 7.101], [1.615, 8.083, 6.888], [3.519, 5.738, 12.589], [10.241, 5.789, 9.167], [4.222, 6.594, 6.382], [10.209, 3.797, 11.032], [7.708, 3.629, 10.618], [10.227, 4.294, 7.038], [6.672, 10.283, 8.415], [3.968, 9.095, 10.977], [3.067, 1.868, 13.023], [5.058, 1.201, 6.036], [5.813, 5.05, 14.281], [3.952, 9.093, 5.637], [10.087, 10.472, 9.53], [4.401, 7.62, 5.101], [2.312, 8.982, 5.679], [0.42, 6.954, 6.815], [7.7, 10.114, 13.112], [8.428, 6.353, 7.314], [4.218, 3.375, 9.548], [5.656, 6.439, 7.124], [10.092, 9.705, 12.032], [4.059, 3.789, 7.976], [2.663, 1.326, 11.553], [3.299, 2.298, 10.384], [7.1, 3.221, 9.185], [4.502, 2.638, 5.585], [7.608, 0.792, 7.516], [0.862, 3.185, 7.513], [8.03, 2.126, 8.388], [7.259, 6.838, 11.064], [4.973, 0.296, 13.943], [0.595, 4.724, 10.063], [9.959, 5.845, 7.554], [2.048, 3.235, 6.413], [3.764, 3.559, 14.913], [10.395, 0.1, 7.95], [7.06, 6.834, 9.46], [1.39, 3.783, 8.94], [3.802, 5.15, 5.78], [4.312, 9.712, 9.554], [1.06, 1.346, 11.323], [8.996, 0.065, 7.087], [8.532, 3.324, 13.134], [4.255, 6.15, 11.221], [0.916, 9.347, 7.689], [8.877, 3.081, 11.567], [5.656, 2.618, 9.564], [3.529, 7.546, 10.722], [6.688, 1.162, 6.2], [1.474, 5.568, 11.118], [2.917, 7.122, 7.297], [7.941, 8.296, 11.285], [3.845, 2.239, 20.928], [1.707, 2.194, 18.717], [8.74, 4.873, 20.454], [6.744, 0.259, 24.962], [4.989, 4.43, 18.59], [10.212, 6.24, 15.697], [8.674, 6.035, 23.321], [9.635, 2.155, 19.929], [5.278, 8.36, 16.85], [9.938, 3.995, 22.58], [1.763, 4.35, 16.633], [7.151, 6.217, 20.157], [7.385, 6.145, 14.034], [1.985, 10.211, 18.2], [0.104, 0.523, 19.07], [4.417, 8.215, 20.013], [0.185, 2.386, 21.685], [5.272, 5.835, 23.831], [8.865, 7.328, 21.047], [5.6, 2.292, 21.992], [4.386, 2.431, 18.383], [3.585, 9.426, 23.789], [7.157, 10.286, 20.005], [10.262, 5.858, 21.88], [7.611, 7.613, 22.615], [5.257, 1.454, 16.092], [6.724, 3.246, 17.81], [7.475, 8.481, 18.454], [6.657, 4.836, 24.805], [3.062, 7.745, 18.454], [0.377, 7.536, 23.085], [5.504, 9.878, 23.771], [1.372, 4.089, 18.608], [6.41, 8.466, 20.803], [7.418, 2.702, 22.872], [6.343, 6.107, 22.029], [6.838, 1.804, 20.24], [3.658, 10.047, 20.867], [1.996, 2.498, 22.706], [3.694, 7.389, 21.552], [2.749, 0.57, 22.534], [6.07, 7.906, 23.941], [7.666, 9.619, 15.884], [3.376, 7.819, 16.387], [3.17, 4.622, 19.544], [6.39, 0.291, 22.154], [4.63, 4.122, 22.808], [9.69, 3.794, 17.776], [3.518, 6.566, 24.333], [2.864, 4.12, 21.645], [0.939, 4.084, 20.61], [0.261, 7.905, 14.707], [8.553, 9.292, 23.232], [9.897, 0.827, 22.676], [9.109, 10.119, 20.364], [8.909, 2.422, 24.911], [3.535, 6.325, 15.133], [1.845, 5.661, 22.299], [4.465, 1.312, 23.358], [8.04, 3.293, 19.386], [0.816, 8.265, 20.47], [8.187, 0.951, 23.792], [5.263, 10.498, 18.843], [10.237, 9.246, 21.974], [8.311, 4.078, 24.006], [10.479, 1.178, 17.111], [1.354, 0.774, 20.747], [7.947, 5.701, 18.193], [2.468, 7.694, 23.089], [1.463, 9.625, 22.837], [0.938, 7.983, 18.551], [3.301, 0.974, 19.37], [6.039, 9.478, 13.444], [0.023, 9.914, 15.249], [3.926, 1.572, 14.694], [8.384, 4.51, 15.386], [7.031, 8.256, 16.784], [1.52, 10.435, 16.285], [0.188, 6.073, 18.307], [6.292, 7.836, 14.274], [1.698, 3.494, 15.086], [6.308, 4.277, 20.142], [1.377, 7.225, 13.271], [8.952, 0.51, 16.431], [2.248, 1.552, 15.606], [8.262, 1.786, 15.369], [1.444, 4.63, 13.678], [5.375, 6.501, 19.206], [1.371, 7.991, 16.451], [10.072, 9.308, 18.014], [5.291, 9.099, 11.876], [7.844, 0.745, 17.995], [5.928, 1.553, 17.684], [7.849, 6.82, 16.068], [9.286, 5.41, 17.047], [9.026, 7.901, 13.689], [5.764, 6.532, 11.62], [4.927, 5.126, 16.779]]}, "structure_after_r2SCAN": {"cell_angstrom": [10.5, 10.5, 30.0], "elements": "Si O O Si Si Si Si O O Si Si O Si O O O O O O Si O O Si O O O O Si O Si O Si O O O O O O Si O O O Si O Si O Si Si O Si O Si Si O O Si O O O O O O O Si O Si O O O O O O O O O O Hf O O O O O O Hf Hf O Hf Hf Hf Hf O Hf O O Hf Hf Hf O O O O O O Hf Hf O O O O O O O Hf O O Hf O O O O O Hf O Hf O O O O O O O Hf O Hf O Hf Hf O O O Hf O Hf Hf Ti O Ti O Mo Ti O O Ti O O Ti O O O O O O O O Ti O Mo O O O", "tags": "11100111110010101000110110011010100010101011100001110010100110110111010111121121121111111211121121112122112111212211122121112212122112112111221111111111111111111111111111", "positions_angstrom": [[9.018, 3.094, 14.669], [4.207, 4.833, 10.258], [2.917, 10.2, 11.522], [3.596, 3.694, 6.429], [5.059, 10.08, 8.249], [4.53, 5.188, 15.159], [1.869, 5.959, 12.655], [8.996, 1.511, 11.333], [10.593, 2.88, 14.814], [8.666, 9.046, 12.507], [6.963, 6.134, 8.016], [6.933, 4.547, 8.307], [10.225, 0.517, 11.038], [4.485, 0.013, 5.038], [8.08, 5.942, 12.113], [4.47, 0.942, 7.553], [2.93, 9.778, 15.63], [0.477, 1.61, 7.696], [4.698, 9.013, 7.101], [1.615, 8.083, 6.888], [3.481, 5.796, 12.584], [10.23, 5.788, 9.163], [4.222, 6.594, 6.382], [10.235, 3.809, 11.04], [7.728, 3.651, 10.608], [10.227, 4.294, 7.038], [6.672, 10.283, 8.415], [3.953, 9.086, 10.982], [3.141, 1.93, 12.936], [5.058, 1.201, 6.036], [5.877, 5.142, 14.266], [3.952, 9.093, 5.637], [10.101, 10.476, 9.532], [4.401, 7.62, 5.101], [2.312, 8.982, 5.679], [0.42, 6.954, 6.815], [7.643, 10.14, 13.12], [8.428, 6.353, 7.314], [4.219, 3.362, 9.538], [5.656, 6.439, 7.124], [10.052, 9.737, 12.038], [4.059, 3.789, 7.976], [2.667, 1.327, 11.511], [3.288, 2.255, 10.309], [7.108, 3.225, 9.188], [4.502, 2.638, 5.585], [7.608, 0.792, 7.516], [0.862, 3.185, 7.513], [8.03, 2.126, 8.388], [7.247, 6.852, 11.052], [4.922, 0.28, 14.057], [0.6, 4.741, 10.059], [9.959, 5.845, 7.554], [2.048, 3.235, 6.413], [3.713, 3.797, 14.792], [10.395, 0.1, 7.95], [7.062, 6.854, 9.448], [1.39, 3.783, 8.94], [3.802, 5.15, 5.78], [4.365, 9.718, 9.585], [1.06, 1.354, 11.338], [8.996, 0.065, 7.087], [8.555, 3.331, 13.13], [4.241, 6.143, 11.21], [0.916, 9.347, 7.689], [8.892, 3.102, 11.561], [5.665, 2.625, 9.575], [3.532, 7.54, 10.68], [6.688, 1.162, 6.2], [1.445, 5.641, 11.102], [2.917, 7.122, 7.297], [7.876, 8.332, 11.296], [3.786, 2.463, 20.899], [1.68, 2.385, 18.667], [8.7, 5.149, 20.503], [6.674, 0.474, 24.943], [4.941, 4.62, 18.583], [9.991, 6.546, 15.733], [8.604, 6.25, 23.303], [9.583, 2.372, 19.892], [5.271, 8.722, 16.752], [9.868, 4.21, 22.561], [1.706, 4.577, 16.606], [7.101, 6.514, 20.074], [7.51, 6.138, 14.034], [1.924, 10.402, 18.171], [0.07, 0.705, 19.094], [4.353, 8.438, 19.991], [0.113, 2.603, 21.68], [5.201, 6.05, 23.812], [8.837, 7.594, 21.062], [5.514, 2.551, 21.998], [4.35, 2.609, 18.343], [3.514, 9.642, 23.771], [7.06, 10.582, 20.061], [10.169, 6.072, 21.886], [7.54, 7.828, 22.596], [5.283, 1.755, 15.995], [6.716, 3.365, 17.812], [7.485, 8.183, 18.303], [6.586, 5.052, 24.786], [3.007, 7.979, 18.449], [0.306, 7.751, 23.066], [5.434, 10.093, 23.752], [1.315, 4.258, 18.582], [6.369, 8.684, 20.712], [7.348, 2.917, 22.853], [6.278, 6.35, 21.982], [6.802, 2.077, 20.264], [3.597, 10.267, 20.867], [1.926, 2.713, 22.687], [3.63, 7.609, 21.528], [2.678, 0.785, 22.515], [5.999, 8.121, 23.923], [7.952, 9.492, 15.866], [3.377, 7.992, 16.403], [3.109, 4.809, 19.492], [6.319, 0.506, 22.135], [4.56, 4.337, 22.789], [9.701, 3.937, 17.7], [3.447, 6.782, 24.314], [2.781, 4.335, 21.615], [0.896, 4.259, 20.579], [0.304, 8.095, 14.675], [8.482, 9.508, 23.214], [9.826, 1.042, 22.658], [9.017, 10.348, 20.333], [8.838, 2.637, 24.892], [3.665, 6.574, 15.078], [1.774, 5.876, 22.28], [4.394, 1.528, 23.339], [8.011, 3.587, 19.398], [0.732, 8.643, 20.349], [8.116, 1.166, 23.773], [5.196, 10.7, 18.868], [10.158, 9.464, 21.957], [8.24, 4.293, 23.988], [10.425, 1.356, 17.129], [1.312, 1.023, 20.732], [7.87, 5.624, 18.258], [2.397, 7.909, 23.07], [1.392, 9.84, 22.819], [0.875, 8.206, 18.46], [3.261, 1.179, 19.356], [5.994, 9.491, 13.498], [0.142, 10.068, 15.214], [3.979, 1.75, 14.615], [8.54, 4.533, 15.337], [6.982, 8.252, 16.637], [1.528, 10.767, 16.253], [0.045, 6.27, 18.28], [6.396, 7.882, 14.372], [1.711, 3.715, 15.062], [6.263, 4.534, 20.109], [1.407, 7.424, 13.202], [8.926, 0.528, 16.544], [2.36, 1.802, 15.586], [8.327, 1.805, 15.388], [1.322, 4.887, 13.716], [5.279, 6.712, 19.174], [1.372, 7.921, 16.412], [9.995, 9.524, 17.921], [5.222, 9.05, 11.959], [7.694, 0.755, 17.973], [5.884, 1.744, 17.634], [7.609, 6.624, 16.133], [9.211, 5.549, 17.044], [9.035, 7.942, 13.669], [5.757, 6.506, 11.59], [4.883, 5.226, 16.744]]}, "run_times": ["melt and quench of 2 cells with the learned potential PET-MAD, 64 runs (170 atoms): 2,052 to 5,872 s each on 4 vCPUs (AMD EPYC, Intel Xeon).", "r²SCAN relaxation, 127 runs (170 atoms): 117 to 719 s each on 16 vCPUs (AMD EPYC, Intel Xeon).", "HSE06 single point, 4 runs (170 atoms): 478 to 1,026 s each on 16 vCPUs (AMD EPYC, Intel Xeon)."]}